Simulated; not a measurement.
{"material": "amorphous Al₀.₈Mg₀.₂O₁.₄ on Ge", "family": "amorphous insulators on silicon, germanium and other cubic channels", "design": {"channel": "Ge", "host": "Al", "guest": "Mg", "share": 0.2, "nitrogen": 0}, "what": "one cell of amorphous Al₀.₈Mg₀.₂O₁.₄", "formula": "Al40Mg10O70", "method": "Quenched from the melt with the learned potential PET-MAD, which also gave the vibrations, and relaxed with its cell in r²SCAN (our DFT code). The gap with vibrations is from one snapshot, so its difference from the gap at rest is noisy. A gap is at Γ. It passes over one filled level for every 20 anions, and up to as many empty ones that are spread over fewer than ten atoms. Our DFT code is version 0.2.0, and VASP is version 6.6.1, in our patched build r10. PET-MAD gives forces in two ways, as the gradient of its energy and by a quicker direct prediction, which needn't agree with it. This cell was quenched with the gradient, and the glasses in the method's own check against measurements with the direct forces. The optical permittivity is from r²SCAN in VASP.", "check_against_measurements": {"summary": "This method failed its check, against internal photoemission from one group on 12 channels and photoemission from seven groups on silicon. Between channels, a change in the insulator's conduction edge over the channel's valence edge was 0.68 eV off (root mean square), where 0.5 was allowed and predicting no change gives 0.70. A change of insulator was 0.69 eV off for electrons, against 0.64, and 0.87 for holes, against 0.92. Without silica, both were about twice as far off as predicting no change. Against internal photoemission, the conduction edges of insulators other than silica lay 0.5 eV too low on silicon, on average, and 0.5 eV too high on germanium. Barriers for holes were 0.7 eV too high on average, and Al₂O₃'s and HfO₂'s on silicon 0.9 to 2.3 eV too high. Nine of the alloy channels weren't compared, SiGe among them. The channel's gap, which the barrier for electrons subtracts, is unchecked, as are the density, the permittivity and the bonds.", "properties": {}}, "caveats": ["By our own rule, a cell is partly crystallised if its cations' strongest Bragg peak is over half a perfect crystal's. Glassy ones have 0.15 to 0.4 of it, and some lie between.", "The hybrid's gaps of these glasses can miss those of real films by about 2 eV either way. Silica's is 9.9 eV against a measured 8.9 (Afanas'ev and Stesmans, 2000)."], "quench_ps": 13.8, "partly_crystallised": false, "density_g_cm3": 3.002, "optical_permittivity_zz": 2.723, "gap_ev": {"r2scan": 4.236, "hse06": 5.294, "dielectric_dependent_pbe0": 7.208, "dielectric_dependent_pbe0_with_vibrations": 6.779}, "cations": {"Al": {"anions_around": 4.375, "median_bond_angstrom": 1.791}, "Mg": {"anions_around": 4.6, "median_bond_angstrom": 2.029}}, "largest_force_left_ev_angstrom": 0.02, "structure_from_learned_potential": {"lattice_angstrom": [[11.071, 0.0, 0.0], [0.0, 11.071, 0.0], [0.0, 0.0, 11.071]], "sites_fractional": [["Al", 0.0859, 0.5678, 0.8438], ["O", 0.313, 0.5458, 0.0793], ["Al", 0.5099, 0.8657, 0.9428], ["O", 0.6303, 0.2597, 0.306], ["O", 0.8054, 0.0922, 0.3653], ["O", 0.2363, 0.8123, 0.1059], ["O", 0.8815, 0.011, 0.1448], ["Al", 0.6116, 0.5072, 0.2673], ["O", 0.0247, 0.8176, 0.6781], ["Al", 0.4559, 0.2809, 0.2927], ["O", 0.4239, 0.187, 0.9276], ["Mg", 0.1649, 0.3541, 0.369], ["O", 0.5833, 0.655, 0.2181], ["O", 0.0982, 0.4367, 0.9361], ["Al", 0.238, 0.4205, 0.6464], ["O", 0.6634, 0.313, 0.8324], ["O", 0.4293, 0.9637, 0.0594], ["O", 0.0716, 0.9018, 0.9439], ["O", 0.8429, 0.9294, 0.5645], ["O", 0.4888, 0.9171, 0.7983], ["O", 0.9457, 0.172, 0.5405], ["O", 0.6424, 0.7777, 0.524], ["O", 0.7018, 0.5734, 0.9319], ["O", 0.9904, 0.5628, 0.3725], ["O", 0.5232, 0.1714, 0.6958], ["Al", 0.6478, 0.1017, 0.3335], ["Al", 0.859, 0.5775, 0.9803], ["O", 0.4736, 0.2283, 0.1413], ["Al", 0.0422, 0.1076, 0.4201], ["Al", 0.7772, 0.788, 0.6082], ["Al", 0.9856, 0.8467, 0.5219], ["Mg", 0.613, 0.8511, 0.1857], ["Al", 0.9027, 0.1025, 0.7903], ["O", 0.1875, 0.0982, 0.4857], ["Mg", 0.5128, 0.4127, 0.7781], ["O", 0.7084, 0.2244, 0.5336], ["Al", 0.954, 0.475, 0.2426], ["Al", 0.4066, 0.3147, 0.0225], ["O", 0.5154, 0.8347, 0.344], ["O", 0.3435, 0.3432, 0.7415], ["O", 0.4415, 0.7243, 0.9724], ["Al", 0.7732, 0.0747, 0.5497], ["Al", 0.5833, 0.5455, 0.5825], ["O", 0.6291, 0.0767, 0.9427], ["Al", 0.8506, 0.5605, 0.494], ["O", 0.9967, 0.9563, 0.39], ["O", 0.5079, 0.4228, 0.9653], ["O", 0.7631, 0.091, 0.7161], ["Al", 0.2907, 0.9569, 0.1456], ["O", 0.1299, 0.7738, 0.4691], ["Al", 0.3105, 0.1124, 0.3885], ["O", 0.7876, 0.8222, 0.2691], ["O", 0.6533, 0.8473, 0.0129], ["O", 0.8538, 0.4129, 0.9841], ["Al", 0.5396, 0.8949, 0.4914], ["Al", 0.6906, 0.3822, 0.9738], ["Al", 0.5548, 0.2442, 0.5543], ["Al", 0.1495, 0.2145, 0.1583], ["Al", 0.1083, 0.6749, 0.3434], ["Al", 0.7006, 0.6214, 0.776], ["O", 0.7508, 0.7724, 0.764], ["O", 0.6308, 0.0393, 0.1831], ["Al", 0.7365, 0.3078, 0.1953], ["Al", 0.2982, 0.69, 0.0222], ["Al", 0.9775, 0.3274, 0.9385], ["O", 0.8613, 0.0319, 0.9253], ["O", 0.9378, 0.2638, 0.7909], ["O", 0.8875, 0.7155, 0.5134], ["O", 0.7429, 0.2298, 0.0632], ["O", 0.1777, 0.062, 0.1224], ["O", 0.6605, 0.4348, 0.1375], ["O", 0.2694, 0.4475, 0.4878], ["O", 0.0635, 0.2145, 0.3061], ["O", 0.8569, 0.3581, 0.2796], ["O", 0.9326, 0.5898, 0.8385], ["O", 0.5345, 0.3965, 0.5828], ["O", 0.1036, 0.4363, 0.2038], ["O", 0.2985, 0.076, 0.7226], ["Mg", 0.543, 0.5911, 0.0307], ["Al", 0.3669, 0.5376, 0.3984], ["O", 0.8701, 0.5734, 0.1508], ["Mg", 0.1691, 0.7202, 0.6382], ["Al", 0.8683, 0.9634, 0.2926], ["Al", 0.3855, 0.1917, 0.7756], ["O", 0.1504, 0.6688, 0.952], ["O", 0.3947, 0.8943, 0.5519], ["Mg", 0.8352, 0.2818, 0.4324], ["Mg", 0.3194, 0.823, 0.3964], ["O", 0.0391, 0.7455, 0.2104], ["O", 0.2414, 0.8396, 0.7488], ["O", 0.2562, 0.3092, 0.069], ["O", 0.9008, 0.4132, 0.5393], ["O", 0.4647, 0.4418, 0.3062], ["O", 0.3198, 0.978, 0.3034], ["O", 0.1228, 0.3127, 0.6328], ["O", 0.6234, 0.0237, 0.4746], ["O", 0.4534, 0.1861, 0.4332], ["Al", 0.1898, 0.4516, 0.0697], ["Al", 0.5118, 0.1012, 0.0498], ["O", 0.4864, 0.616, 0.4697], ["O", 0.7409, 0.5756, 0.6221], ["Mg", 0.1563, 0.1389, 0.6515], ["O", 0.1746, 0.5562, 0.7098], ["Al", 0.9658, 0.3089, 0.636], ["O", 0.0448, 0.049, 0.7502], ["Al", 0.0995, 0.9036, 0.7887], ["Al", 0.6015, 0.7004, 0.3823], ["Al", 0.3644, 0.929, 0.7074], ["Al", 0.6446, 0.1578, 0.8024], ["O", 0.2902, 0.2448, 0.2949], ["O", 0.7051, 0.5588, 0.3928], ["O", 0.5495, 0.5813, 0.7364], ["O", 0.269, 0.6487, 0.3377], ["O", 0.9041, 0.7482, 0.0217], ["Al", 0.7578, 0.0695, 0.0516], ["Mg", 0.0177, 0.0457, 0.0329], ["O", 0.0287, 0.2232, 0.0433], ["Al", 0.8809, 0.7286, 0.1808], ["Al", 0.078, 0.7811, 0.0459], ["Mg", 0.8011, 0.8523, 0.9133]]}, "structure_after_r2scan": {"lattice_angstrom": [[10.999, -0.163, 0.078], [-0.163, 11.436, -0.06], [0.078, -0.06, 10.745]], "sites_fractional": [["Al", 0.0882, 0.5654, 0.8469], ["O", 0.3168, 0.5617, 0.0705], ["Al", 0.5159, 0.8766, 0.9372], ["O", 0.6357, 0.2594, 0.3032], ["O", 0.8079, 0.083, 0.3663], ["O", 0.2333, 0.8178, 0.1074], ["O", 0.8775, 0.9838, 0.143], ["Al", 0.6179, 0.4977, 0.2641], ["O", 0.0257, 0.8222, 0.6813], ["Al", 0.4605, 0.2799, 0.294], ["O", 0.4155, 0.1867, 0.9275], ["Mg", 0.1668, 0.3457, 0.3749], ["O", 0.5846, 0.6387, 0.2114], ["O", 0.097, 0.4403, 0.9432], ["Al", 0.2385, 0.4226, 0.6451], ["O", 0.6616, 0.3223, 0.8332], ["O", 0.4275, 0.9682, 0.052], ["O", 0.0622, 0.9007, 0.9502], ["O", 0.8415, 0.9297, 0.5706], ["O", 0.4935, 0.9225, 0.7887], ["O", 0.9437, 0.175, 0.5413], ["O", 0.6407, 0.7738, 0.5223], ["O", 0.6998, 0.5721, 0.9341], ["O", 0.9884, 0.5649, 0.3831], ["O", 0.5248, 0.1805, 0.6974], ["Al", 0.648, 0.1072, 0.3422], ["Al", 0.8612, 0.5761, 0.9816], ["O", 0.4766, 0.2293, 0.1394], ["Al", 0.0356, 0.1068, 0.4161], ["Al", 0.7743, 0.791, 0.6091], ["Al", 0.9878, 0.8476, 0.5228], ["Mg", 0.6097, 0.8623, 0.1871], ["Al", 0.9043, 0.1036, 0.7902], ["O", 0.1818, 0.0989, 0.482], ["Mg", 0.51, 0.4111, 0.7702], ["O", 0.7036, 0.2111, 0.521], ["Al", 0.9559, 0.4784, 0.2485], ["Al", 0.4092, 0.3119, 0.022], ["O", 0.5116, 0.8214, 0.3388], ["O", 0.34, 0.3397, 0.7376], ["O", 0.4464, 0.7383, 0.9747], ["Al", 0.7717, 0.0697, 0.5484], ["Al", 0.5884, 0.5409, 0.5726], ["O", 0.6277, 0.0912, 0.9426], ["Al", 0.8549, 0.5618, 0.5014], ["O", 0.9961, 0.9542, 0.3903], ["O", 0.5013, 0.4273, 0.9639], ["O", 0.7637, 0.1024, 0.7153], ["Al", 0.2886, 0.9606, 0.1412], ["O", 0.1321, 0.7755, 0.469], ["Al", 0.3103, 0.1097, 0.3867], ["O", 0.7765, 0.8119, 0.2774], ["O", 0.6614, 0.8761, 0.0119], ["O", 0.8504, 0.4142, 0.9845], ["Al", 0.5381, 0.8852, 0.4896], ["Al", 0.6826, 0.4108, 0.9654], ["Al", 0.5558, 0.2457, 0.552], ["Al", 0.1569, 0.2132, 0.1558], ["Al", 0.1088, 0.6719, 0.3464], ["Al", 0.6911, 0.6236, 0.7768], ["O", 0.7455, 0.7693, 0.7688], ["O", 0.6221, 0.0405, 0.1902], ["Al", 0.7479, 0.2992, 0.1857], ["Al", 0.2961, 0.7035, 0.0171], ["Al", 0.9738, 0.3258, 0.9476], ["O", 0.8608, 0.0246, 0.9205], ["O", 0.9407, 0.2614, 0.7954], ["O", 0.8857, 0.7189, 0.5151], ["O", 0.7838, 0.201, 0.0767], ["O", 0.1818, 0.0655, 0.1179], ["O", 0.6638, 0.418, 0.1336], ["O", 0.2732, 0.4465, 0.4841], ["O", 0.0628, 0.2134, 0.3025], ["O", 0.8604, 0.3612, 0.2796], ["O", 0.9363, 0.5868, 0.8366], ["O", 0.5428, 0.3938, 0.576], ["O", 0.1088, 0.4479, 0.2135], ["O", 0.3001, 0.0777, 0.7126], ["Mg", 0.5085, 0.59, 0.0393], ["Al", 0.3673, 0.5373, 0.3903], ["O", 0.8693, 0.5711, 0.1569], ["Mg", 0.1718, 0.7258, 0.6452], ["Al", 0.862, 0.9523, 0.2977], ["Al", 0.3828, 0.1934, 0.7719], ["O", 0.1481, 0.6746, 0.951], ["O", 0.39, 0.8878, 0.5482], ["Mg", 0.835, 0.284, 0.433], ["Mg", 0.3176, 0.8218, 0.3878], ["O", 0.0352, 0.7423, 0.2161], ["O", 0.2417, 0.8479, 0.7594], ["O", 0.261, 0.322, 0.0762], ["O", 0.896, 0.4127, 0.5463], ["O", 0.465, 0.4368, 0.3006], ["O", 0.3228, 0.9783, 0.3016], ["O", 0.1226, 0.3156, 0.6241], ["O", 0.6215, 0.0129, 0.4756], ["O", 0.4567, 0.1816, 0.4322], ["Al", 0.1961, 0.4586, 0.0746], ["Al", 0.5092, 0.1039, 0.0507], ["O", 0.4879, 0.6105, 0.4657], ["O", 0.7421, 0.5737, 0.627], ["Mg", 0.155, 0.1454, 0.6511], ["O", 0.1803, 0.5573, 0.7094], ["Al", 0.9644, 0.3102, 0.6382], ["O", 0.0479, 0.051, 0.7531], ["Al", 0.0986, 0.9103, 0.7924], ["Al", 0.6042, 0.6958, 0.3745], ["Al", 0.3635, 0.9347, 0.7048], ["Al", 0.6481, 0.171, 0.8039], ["O", 0.2924, 0.24, 0.2962], ["O", 0.7045, 0.5551, 0.396], ["O", 0.5432, 0.576, 0.7321], ["O", 0.269, 0.646, 0.3361], ["O", 0.8992, 0.7399, 0.0243], ["Al", 0.7528, 0.0512, 0.0518], ["Mg", 0.0128, 0.0471, 0.0365], ["O", 0.0394, 0.222, 0.0391], ["Al", 0.8752, 0.7225, 0.1883], ["Al", 0.0729, 0.7817, 0.0493], ["Mg", 0.8153, 0.8511, 0.9146]]}, "run_times": ["r²SCAN and HSE06 on the channel's crystal in our DFT code (8 atoms): 44 s on 16 vCPUs (Intel Xeon).", "melt and quench of the insulator on the channel with PET-MAD, 10 runs (260 atoms): 625 to 1,702 s each on 16 vCPUs (AMD EPYC, Intel Xeon).", "r²SCAN relaxation of the stack in our DFT code, 10 runs (260 atoms): 230 to 518 s each on 16 vCPUs (AMD EPYC, Intel Xeon).", "melt, quench and vibrations of the glass with PET-MAD, on its energy's gradient, 6 runs (120 atoms): 5,809 to 6,019 s each on 4 vCPUs (AMD EPYC).", "r²SCAN relaxation of the glass in our DFT code, 6 runs (120 atoms): 62 to 354 s each on 16 vCPUs (AMD EPYC, Intel Xeon).", "levels of the glass in our DFT code, once with HSE06 and twice with dielectric-dependent PBE0, 6 runs (120 atoms): 157 to 385 s each on 16 vCPUs (AMD EPYC, Intel Xeon)."]}